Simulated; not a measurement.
{"formula": "Ag2HgSnTeSe3", "space_group": "Cm", "property": "phonon spectrum", "method": {"name": "harmonic phonons by finite displacements in r²SCAN+rVV10", "program": "Our DFT code for the forces and phonopy 4.13 for the interpolation, with our own scripts for the force constants and sums", "known_error": "In our tests of r²SCAN, 11 of 136 crystals with a measured structure had an imaginary mode, and in 7 crystals whose lowest mode was at 20i to 73i cm⁻¹, VASP's lay within 9 cm⁻¹ of it."}, "notes": ["The force constants are from frozen waves at 6 distinct wavevectors, on a superlattice that is at least 12 Å across. The softest waves were calculated again with more k-points.", "The electrons are smeared by 0.15 eV, which weakens any anomaly that comes from the Fermi surface.", "The zone's boundary is listed only where a wave doubles the cell.", "The k-points can move a metal's low modes far: in our tests a denser mesh raised one by half in one metal, and made a large imaginary one real in another.", "The dispersion's lines are in the reciprocal axes of the conventional cell, and run from Γ up to the wave that doubles the primitive cell. A point with * is interpolated, which is least sure for the lowest branches, and can make a real mode imaginary.", "A negative frequency is an imaginary one.", "Wavevectors q are in the reciprocal axes of the conventional cell.", "The values leave out spin–orbit coupling.", "The remaining notes are on the crystal's structure and ground state.", "r²SCAN+rVV10 puts Cu's and Ag's filled d levels too high, so such a compound's gap is typically 0.6 to 1.1 eV too narrow, and can close."], "caution": "Some of these results are doubtful; see the notes after them.", "values": {"has_imaginary_modes": null, "highest_frequency_cm-1": 233, "optical_frequencies_at_gamma_cm-1": [9, 20, 27, 37, 50, 50, 94, 97, 105, 130, 135, 141, 152, 153, 156, 160, 165, 177, 199, 210, 229], "frequencies_at_zone_boundary_cm-1": {"q = (0, 0, 1/2)": [-7, 18, 20, 23, 24, 31, 43, 46, 75, 80, 101, 105, 130, 133, 146, 149, 154, 156, 164, 166, 171, 203, 212, 233], "q = (1, 0, 0)": [15, 19, 21, 24, 27, 32, 41, 44, 85, 86, 94, 101, 127, 131, 137, 155, 155, 158, 166, 167, 170, 203, 210, 232], "q = (1/2, 1/2, 0)": [16, 21, 27, 28, 32, 42, 49, 52, 76, 84, 96, 101, 131, 133, 138, 149, 155, 160, 163, 168, 172, 201, 220, 227], "q = (1/2, 1/2, 1/2)": [16, 24, 25, 27, 31, 42, 48, 52, 79, 83, 97, 99, 129, 133, 142, 145, 156, 161, 165, 166, 171, 199, 219, 229], "q = (1, 0, 1/2)": [16, 21, 22, 23, 25, 35, 41, 48, 83, 89, 94, 101, 128, 131, 143, 147, 149, 157, 164, 167, 177, 201, 212, 232]}, "dispersion_cm-1": {"(ζ, 0, 0)": {"ζ = 0": [0, 0, 0, 9, 20, 27, 37, 50, 50, 94, 97, 105, 130, 135, 141, 152, 153, 156, 160, 165, 177, 199, 210, 229], "ζ = 1/4*": [8, 14, 17, 24, 25, 33, 41, 49, 50, 94, 96, 103, 130, 135, 144, 147, 151, 155, 163, 167, 174, 202, 211, 229], "ζ = 1/2*": [10, 20, 21, 25, 27, 42, 47, 48, 68, 92, 93, 99, 129, 133, 143, 147, 153, 156, 163, 168, 172, 206, 211, 229], "ζ = 3/4*": [12, 23, 23, 24, 26, 38, 43, 46, 84, 89, 91, 99, 128, 132, 139, 150, 156, 159, 165, 166, 171, 205, 211, 231], "ζ = 1": [15, 19, 21, 24, 27, 32, 41, 44, 85, 86, 94, 101, 127, 131, 137, 155, 155, 158, 166, 167, 170, 203, 210, 232]}, "(0, ζ, 0)": {"ζ = 0": [0, 0, 0, 9, 20, 27, 37, 50, 50, 94, 97, 105, 130, 135, 141, 152, 153, 156, 160, 165, 177, 199, 210, 229], "ζ = 1/12*": [-4, 1, 10, 14, 20, 27, 37, 49, 50, 94, 97, 105, 130, 135, 141, 150, 154, 156, 160, 165, 176, 198, 211, 229], "ζ = 1/4*": [5, 15, 16, 22, 28, 32, 36, 49, 52, 95, 96, 104, 129, 135, 143, 146, 157, 158, 160, 165, 176, 197, 214, 228], "ζ = 1/2*": [14, 19, 25, 25, 31, 36, 41, 50, 62, 93, 96, 104, 129, 134, 142, 147, 159, 161, 162, 166, 174, 197, 218, 227], "ζ = 3/4*": [16, 19, 22, 29, 30, 35, 41, 45, 76, 90, 95, 102, 128, 132, 138, 151, 158, 159, 165, 167, 172, 200, 215, 230], "ζ = 1": [15, 19, 21, 24, 27, 32, 41, 44, 85, 86, 94, 101, 127, 131, 137, 155, 155, 158, 166, 167, 170, 203, 210, 232]}, "(0, 0, ζ)": {"ζ = 0": [0, 0, 0, 9, 20, 27, 37, 50, 50, 94, 97, 105, 130, 135, 141, 152, 153, 156, 160, 165, 177, 199, 210, 229], "ζ = 1/8*": [4, 9, 12, 18, 24, 25, 37, 49, 50, 94, 98, 104, 130, 134, 142, 151, 153, 156, 160, 165, 176, 199, 210, 229], "ζ = 1/4*": [10, 16, 16, 20, 22, 32, 44, 48, 49, 94, 101, 102, 130, 134, 144, 150, 153, 156, 162, 166, 174, 201, 211, 231], "ζ = 3/8*": [8, 16, 19, 21, 24, 32, 44, 47, 63, 89, 101, 104, 130, 133, 146, 149, 154, 156, 163, 167, 172, 202, 212, 232], "ζ = 1/2": [-7, 18, 20, 23, 24, 31, 43, 46, 75, 80, 101, 105, 130, 133, 146, 149, 154, 156, 164, 166, 171, 203, 212, 233]}}, "density_of_states": {"bin_width_cm-1": 20, "percent_of_modes": [7, 17, 10, 2, 10, 4, 10, 15, 13, 2, 7, 4], "percent_imaginary": "<0.1"}, "mean_frequency_cm-1": null, "zero_point_energy_meV_per_atom": null, "vibrational_entropy_J_per_K_mol_atoms": null, "isochoric_heat_capacity_J_per_K_mol_atoms": null}, "structure": {"cell": {"a": 8.707, "b": 8.533, "c": 7.527, "beta": 124.39}, "sites": [["Ag", "4b", 0, 0.227, 0], ["Hg", "2a", 0.4573, 0, 0.4825], ["Sn", "2a", 0.9608, 0, 0.482], ["Te", "2a", 0.3457, 0, 0.7621], ["Se", "2a", 0.8391, 0, 0.7203], ["Se", "4b", 0.3599, 0.2592, 0.2341]], "relaxed_in": "r²SCAN+rVV10", "starting_structure": "a calculated one from the Open Quantum Materials Database"}, "ground_state": {"method": "r²SCAN+rVV10", "program": "our DFT code", "energy_above_hull_meV_per_atom": 33, "magnetic_order": "none"}, "notes_on_the_results": {"notes": ["It isn't settled whether any mode is imaginary. The lowest calculated mode is 7i cm⁻¹ at q = (0, 0, 1/2). That mode's stiffness is within the calculation's noise of zero. It has 70% of its kinetic energy on Ag, 20% on Se and 10% on Te. Ag moves furthest.", "The sums over the modes don't count as values, since they need every mode to be real, which is in doubt. With every imaginary mode taken as a real one of the same size, the sums over the zone give a mean frequency of 109 cm⁻¹, a zero-point energy of 20.2 meV per atom, and at 298 K an entropy of 48.4 and a heat capacity of 24.2 J/(K·mol of atoms). The lowest gap in the spectrum runs from 105 to 127 cm⁻¹.", "It's calculated as a metal, without LO–TO splitting, so if the real crystal has a gap, the top of each band of modes may be too low."]}, "run_times": {"this_property": ["Our DFT code, r²SCAN+rVV10 single point, 164 runs: from 29 s (8 atoms, 480 k-points) to 3.9 min (16 atoms, 480 k-points) on 16 vCPUs (AMD EPYC), summing to 4.4 h.", "phonopy, phonon spectrum and thermal properties from given force constants (8 atoms): 2 s on 4 vCPUs (AMD EPYC).", "phonopy, phonon density of states from given force constants (8 atoms): 1 s on 4 vCPUs (AMD EPYC).", "phonopy, phonon dispersion from given force constants (8 atoms): 1 s on 4 vCPUs (AMD EPYC).", "Together these used 70 vCPU-hours."]}}